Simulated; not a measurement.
{"series": "Ions by the loss of H from GeH(NH2)ₙ, in the gas", "what_changes": "the number of NH2 ligands, n", "about": "These values are gathered from the members' own records, and the series may have further members that aren't given here. A pair of members is compared in the methods that have both. The methods disagree on it if two put it in opposite orders, each by more than any stated margin, and it's otherwise too close to tell if one is within that margin. Signs are counted likewise. A percentage is null where the mean size is within the margin. Agreement between methods doesn't show that they're right.", "quantities": [{"quantity": "the threshold at 0 K of dissociative attachment, with the electron on what is lost, in eV", "methods_and_checks": ["A threshold is the least energy that an electron has to bring for the parts at rest, with no barrier or resonance calculated, and a negative one means that the step gives out energy. Single points in PySCF, in a triple-zeta basis with diffuse functions (quadruple zeta for CCSD(T)), on ωB97X-D3(BJ) structures, with a shared spin–orbit shift and, unless the value is vertical, zero-point energy. A member may never have been made. Each ion has the lowest form that any start reached. Other isomers weren't searched for, and may lie lower. Thresholds of attachment aren't checked against measurements."], "members": [{"member": "e⁻ + GeH → Ge + H⁻", "note": "One determinant may give only part of the spin–orbit lowering of the free Ge, so thresholds that produce it may be too high.", "ωB97M-V": 2.04, "PBE0-D3(BJ)": 2.15, "r²SCAN-D4": 2.13, "B2GP-PLYP-D3(BJ)": 2.23, "CCSD(T)": 2.07}, {"member": "e⁻ + GeH(NH2) → Ge(NH2) + H⁻", "ωB97M-V": 2.16, "PBE0-D3(BJ)": 2.24, "r²SCAN-D4": 2.18, "B2GP-PLYP-D3(BJ)": 2.34, "CCSD(T)": 2.23}, {"member": "e⁻ + GeH(NH2)2 → Ge(NH2)2 + H⁻", "ωB97M-V": 0.35, "PBE0-D3(BJ)": 0.62, "r²SCAN-D4": 0.62, "B2GP-PLYP-D3(BJ)": 0.6, "CCSD(T)": 0.44}, {"member": "e⁻ + GeH(NH2)3 → Ge(NH2)3 + H⁻", "ωB97M-V": 2.65, "PBE0-D3(BJ)": 2.69, "r²SCAN-D4": 2.56, "B2GP-PLYP-D3(BJ)": 2.87, "CCSD(T)": 2.79}], "agreement": {"margin": 0.05, "all methods": {"on_each_member's_sign": {"agree": 4, "disagree": 0}, "on_each_pair's_order": {"agree": 5, "disagree": 0, "too_close_to_tell": 1}}, "PBE0-D3(BJ) against ωB97M-V": {"on_each_member's_sign": {"agree": 4, "disagree": 0}, "on_each_pair's_order": {"agree": 6, "disagree": 0}, "mean_difference": 0.125, "mean_absolute_difference_as_percent_of_the_mean_size": 6.9, "mean_absolute_difference_in_changes_between_members_as_percent_of_their_mean_size": 10.3}, "r²SCAN-D4 against ωB97M-V": {"on_each_member's_sign": {"agree": 4, "disagree": 0}, "on_each_pair's_order": {"agree": 5, "disagree": 0, "too_close_to_tell": 1}, "mean_difference": 0.0725, "mean_absolute_difference_as_percent_of_the_mean_size": 6.5, "mean_absolute_difference_in_changes_between_members_as_percent_of_their_mean_size": 16.4}, "B2GP-PLYP-D3(BJ) against ωB97M-V": {"on_each_member's_sign": {"agree": 4, "disagree": 0}, "on_each_pair's_order": {"agree": 6, "disagree": 0}, "mean_difference": 0.21, "mean_absolute_difference_as_percent_of_the_mean_size": 11.7, "mean_absolute_difference_in_changes_between_members_as_percent_of_their_mean_size": 3.4}, "CCSD(T) against ωB97M-V": {"on_each_member's_sign": {"agree": 4, "disagree": 0}, "on_each_pair's_order": {"agree": 6, "disagree": 0}, "mean_difference": 0.0825, "mean_absolute_difference_as_percent_of_the_mean_size": 4.6, "mean_absolute_difference_in_changes_between_members_as_percent_of_their_mean_size": 5.0}}}, {"quantity": "the threshold at 0 K of dissociative ionisation, in eV", "methods_and_checks": ["A threshold is the least energy that an electron has to bring for the parts at rest, with no barrier or resonance calculated, and a negative one means that the step gives out energy. Single points in PySCF, in a triple-zeta basis with diffuse functions (quadruple zeta for CCSD(T)), on ωB97X-D3(BJ) structures, with a shared spin–orbit shift and, unless the value is vertical, zero-point energy. A member may never have been made. Each ion has the lowest form that any start reached. Other isomers weren't searched for, and may lie lower. The check that follows covers only the members that are marked as within it. On 16 measured thresholds of dissociative ionisation (of halomethanes, three hydrides and three carbonyls), ωB97M-V is off by a mean of 0.25 eV (2.1%), which passes the limit of 3% that was set beforehand, as do its trends."], "members": [{"member": "e⁻ + GeH → Ge⁺ + H + 2 e⁻", "ωB97M-V": 10.46, "PBE0-D3(BJ)": 10.56, "r²SCAN-D4": 10.76, "B2GP-PLYP-D3(BJ)": 10.45, "CCSD(T)": 10.59}, {"member": "e⁻ + GeH(NH2) → Ge(NH2)⁺ + H + 2 e⁻", "ωB97M-V": 9.68, "PBE0-D3(BJ)": 9.71, "r²SCAN-D4": 9.83, "B2GP-PLYP-D3(BJ)": 9.66, "CCSD(T)": 9.79}, {"member": "e⁻ + GeH(NH2)2 → Ge(NH2)2⁺ + H + 2 e⁻", "ωB97M-V": 9.8, "PBE0-D3(BJ)": 9.75, "r²SCAN-D4": 9.8, "B2GP-PLYP-D3(BJ)": 9.76, "CCSD(T)": 9.89}, {"member": "e⁻ + GeH(NH2)3 → Ge(NH2)3⁺ + H + 2 e⁻", "ωB97M-V": 9.44, "PBE0-D3(BJ)": 9.35, "r²SCAN-D4": 9.44, "B2GP-PLYP-D3(BJ)": 9.39, "CCSD(T)": 9.53}], "agreement": {"margin": 0.05, "all methods": {"on_each_member's_sign": {"agree": 4, "disagree": 0}, "on_each_pair's_order": {"agree": 5, "disagree": 0, "too_close_to_tell": 1}}, "PBE0-D3(BJ) against ωB97M-V": {"on_each_member's_sign": {"agree": 4, "disagree": 0}, "on_each_pair's_order": {"agree": 5, "disagree": 0, "too_close_to_tell": 1}, "mean_difference": -0.0025, "mean_absolute_difference_as_percent_of_the_mean_size": 0.7, "mean_absolute_difference_in_changes_between_members_as_percent_of_their_mean_size": 20.4}, "r²SCAN-D4 against ωB97M-V": {"on_each_member's_sign": {"agree": 4, "disagree": 0}, "on_each_pair's_order": {"agree": 5, "disagree": 0, "too_close_to_tell": 1}, "mean_difference": 0.112, "mean_absolute_difference_as_percent_of_the_mean_size": 1.1, "mean_absolute_difference_in_changes_between_members_as_percent_of_their_mean_size": 33.0}, "B2GP-PLYP-D3(BJ) against ωB97M-V": {"on_each_member's_sign": {"agree": 4, "disagree": 0}, "on_each_pair's_order": {"agree": 6, "disagree": 0}, "mean_difference": -0.03, "mean_absolute_difference_as_percent_of_the_mean_size": 0.3, "mean_absolute_difference_in_changes_between_members_as_percent_of_their_mean_size": 4.4}, "CCSD(T) against ωB97M-V": {"on_each_member's_sign": {"agree": 4, "disagree": 0}, "on_each_pair's_order": {"agree": 6, "disagree": 0}, "mean_difference": 0.105, "mean_absolute_difference_as_percent_of_the_mean_size": 1.1, "mean_absolute_difference_in_changes_between_members_as_percent_of_their_mean_size": 4.4}}}, {"quantity": "the threshold at 0 K of dissociative attachment, with the electron on what remains, in eV", "methods_and_checks": ["A threshold is the least energy that an electron has to bring for the parts at rest, with no barrier or resonance calculated, and a negative one means that the step gives out energy. Single points in PySCF, in a triple-zeta basis with diffuse functions (quadruple zeta for CCSD(T)), on ωB97X-D3(BJ) structures, with a shared spin–orbit shift and, unless the value is vertical, zero-point energy. A member may never have been made. Each ion has the lowest form that any start reached. Other isomers weren't searched for, and may lie lower. Thresholds of attachment aren't checked against measurements."], "members": [{"member": "e⁻ + GeH → Ge⁻ + H", "ωB97M-V": 1.65, "PBE0-D3(BJ)": 1.42, "r²SCAN-D4": 1.37, "B2GP-PLYP-D3(BJ)": 1.58, "CCSD(T)": 1.52}, {"member": "e⁻ + GeH(NH2) → Ge(NH2)⁻ + H", "ωB97M-V": 2.76, "PBE0-D3(BJ)": 2.54, "r²SCAN-D4": 2.51, "B2GP-PLYP-D3(BJ)": 2.69, "CCSD(T)": 2.72}, {"member": "e⁻ + GeH(NH2)3 → Ge(NH2)3⁻ + H", "ωB97M-V": 1.88, "PBE0-D3(BJ)": 1.89, "r²SCAN-D4": 1.87, "B2GP-PLYP-D3(BJ)": 1.91, "CCSD(T)": 1.95}], "agreement": {"margin": 0.05, "all methods": {"on_each_member's_sign": {"agree": 3, "disagree": 0}, "on_each_pair's_order": {"agree": 3, "disagree": 0}}, "PBE0-D3(BJ) against ωB97M-V": {"on_each_member's_sign": {"agree": 3, "disagree": 0}, "on_each_pair's_order": {"agree": 3, "disagree": 0}, "mean_difference": -0.147, "mean_absolute_difference_as_percent_of_the_mean_size": 7.3, "mean_absolute_difference_in_changes_between_members_as_percent_of_their_mean_size": 21.6}, "r²SCAN-D4 against ωB97M-V": {"on_each_member's_sign": {"agree": 3, "disagree": 0}, "on_each_pair's_order": {"agree": 3, "disagree": 0}, "mean_difference": -0.18, "mean_absolute_difference_as_percent_of_the_mean_size": 8.6, "mean_absolute_difference_in_changes_between_members_as_percent_of_their_mean_size": 24.3}, "B2GP-PLYP-D3(BJ) against ωB97M-V": {"on_each_member's_sign": {"agree": 3, "disagree": 0}, "on_each_pair's_order": {"agree": 3, "disagree": 0}, "mean_difference": -0.0367, "mean_absolute_difference_as_percent_of_the_mean_size": 2.7, "mean_absolute_difference_in_changes_between_members_as_percent_of_their_mean_size": 9.0}, "CCSD(T) against ωB97M-V": {"on_each_member's_sign": {"agree": 3, "disagree": 0}, "on_each_pair's_order": {"agree": 3, "disagree": 0}, "mean_difference": -0.0333, "mean_absolute_difference_as_percent_of_the_mean_size": 3.8, "mean_absolute_difference_in_changes_between_members_as_percent_of_their_mean_size": 18.0}}}]}